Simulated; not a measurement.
{"material": "amorphous Al₆₀Si₄₀ oxynitride with 27% N", "nominal_atomic_percent": {"Al": 24.02, "N": 16.19, "O": 43.77, "Si": 16.01}, "how_its_cells_were_made": "The learned potential PET-MAD-S 1.6 cooled 6 melts of about 100 atoms (starting temperature 3900 to 4100 K) at 86 to 91 K/ps, with its pressure corrected to DFT's, to 45% of their starting temperature, and then to 300 K in a few ps. VASP, in r²SCAN+rVV10 without spin, then relaxed each glass's atoms and volume at 0 K. Springs kept the hot anions from pairing. So fast a quench leaves more disorder than a real glass has, and the composition may really crystallise or unmix.", "cell": "Number 2 of 6. One cell's values scatter about the glass's.", "atoms_in_the_cell": {"Al": 24, "N": 16, "O": 44, "Si": 16}, "structure": {"method": "A learned potential's quench, last relaxed in r²SCAN+rVV10 by our DFT code.", "cubic_cell_side_angstrom": 10.444, "positions_angstrom": {"Al": [[1.35, 5.37, 7.65], [2.25, 7.29, 10.08], [2.2, 4.42, 3.62], [8.81, 5.83, 7.46], [6.76, 0.58, 2.83], [6.7, 9.47, 0.59], [8.73, 8.34, 3.12], [4.2, 5.21, 8.77], [8.07, 5.63, 1.74], [4.25, 9.56, 4.03], [6.69, 8.92, 5.12], [7.02, 6.09, 9.39], [4.06, 9.37, 1.33], [4.87, 1.29, 9.68], [2.42, 7.69, 7.46], [4.95, 8.34, 9.23], [4.36, 10.22, 6.73], [0.56, 1.03, 2.57], [0.57, 9.94, 8.6], [8.06, 2.13, 5.52], [2.6, 3.49, 0.69], [0.05, 7.02, 4.92], [7.77, 3.09, 8.72], [4.78, 4.6, 5.74]], "N": [[7.4, 6.78, 3.28], [4.23, 8.52, 7.48], [9.36, 9.72, 9.5], [2.64, 6.18, 8.6], [5.47, 6.57, 8.59], [1.78, 6.66, 1.32], [6.63, 5.62, 0.65], [4.54, 6.21, 2.37], [6.38, 4.67, 4.82], [7.61, 0.47, 1.15], [9.61, 5.56, 0.69], [4.65, 1.11, 7.87], [7.21, 2.4, 7.08], [9.6, 8.57, 4.77], [6.69, 7.28, 6.07], [0.6, 9.96, 6.7]], "O": [[10.21, 5.22, 8.39], [8.96, 0.71, 5.41], [10.04, 6.91, 3.04], [3.08, 9.71, 5.43], [1.53, 8.45, 8.86], [5.77, 8.4, 1.58], [5.31, 8.12, 4.12], [10.35, 10.18, 1.65], [1.11, 3.29, 4.56], [8.39, 7.16, 8.59], [9.1, 3.47, 5.11], [1.28, 4.11, 10.15], [5.07, 10.14, 10.39], [8.93, 6.01, 5.66], [9.74, 2.13, 2.91], [3.06, 4.0, 2.24], [2.36, 1.5, 6.13], [6.11, 2.59, 9.36], [8.32, 9.31, 7.05], [3.41, 3.76, 5.01], [3.43, 2.03, 10.38], [3.8, 8.0, 0.04], [0.41, 4.61, 2.85], [6.77, 8.86, 9.32], [4.16, 4.57, 0.02], [8.43, 8.51, 1.3], [1.47, 1.99, 1.34], [7.47, 9.6, 3.68], [3.25, 8.52, 2.81], [4.2, 6.17, 6.19], [1.76, 3.83, 7.1], [5.52, 10.19, 5.43], [1.11, 6.76, 6.43], [9.18, 3.16, 9.7], [5.73, 3.72, 2.24], [2.56, 10.12, 0.91], [6.94, 2.08, 3.93], [4.94, 0.12, 2.71], [8.26, 4.21, 2.87], [1.27, 0.4, 4.01], [7.63, 4.83, 8.29], [4.81, 3.91, 7.46], [2.2, 6.21, 3.9], [1.35, 0.86, 9.27]], "Si": [[5.79, 7.31, 2.78], [5.16, 4.98, 1.3], [9.85, 3.49, 3.68], [5.65, 2.43, 7.68], [5.24, 7.14, 6.96], [9.51, 9.76, 5.93], [9.05, 10.0, 0.77], [6.78, 3.67, 3.47], [10.16, 4.42, 9.95], [2.13, 3.04, 5.81], [7.34, 6.13, 4.95], [2.94, 6.9, 2.59], [2.11, 1.0, 0.2], [1.67, 0.15, 5.52], [0.31, 6.0, 1.86], [8.27, 8.82, 8.6]]}}, "density": {"method": "The volume that VASP's r²SCAN+rVV10 gave after the learned potential's quench.", "known_error": "It was 4% from the measured density (root mean square) in 45 oxide glasses and dense films.", "g_per_cm3": 2.95}, "thermal_conductivity": {"method": "Calculated by the harmonic theory of Allen and Feldman, in r²SCAN+rVV10 without spin, by our plane-wave PAW DFT code. That relaxed the cell's atoms again at its volume, to 0.003 eV/Å, and found its force constants by perturbation theory, at 500 eV and Γ. They were interpolated to 4×4×4 wavevectors, with the long-ranged forces of the Born charges. A mode's diffusivity sums its couplings to the others by the heat flux, and we gave that sum's delta function a Gaussian's standard deviation of 1.6 meV, which is four spacings of the lower half of the modes. The modes have Bose–Einstein statistics, and the structure is frozen at every temperature. Anharmonicity, the long free paths of sound waves, any electrons' heat and a film's interfaces are left out.", "known_error": "It usually reads low, and it failed its check on films. For about 55 bulk oxide glasses at room temperature, it gave a median 0.8 of the measured value, and 0.65 to 1.1 for eight in ten. About a quarter of those were measured as diffusivities, which we multiplied by our own heat capacities. For 19 oxide and nitride films the median was 0.8 too, but that range was 0.5 to 1.6, and it predicted the changes between one laboratory's films no better than assuming none. In–Zn and In–Ga–Zn oxides read 0.45 to 0.75, and no oxide of Hf or Zr could be checked. Other temperatures are nearly unchecked, and the cold values can be much lower still, as Si₃N₄'s was at 100 K.", "at_300_k_w_per_m_k": 1.22, "along_x_y_and_z_at_300_k_w_per_m_k": [1.27, 1.07, 1.31], "by_temperature_w_per_m_k": {"100 K": 0.47, "150 K": 0.741, "200 K": 0.948, "250 K": 1.1, "300 K": 1.22, "400 K": 1.37, "500 K": 1.46, "600 K": 1.51}}, "dielectric_response": {"method": "Perturbation theory in r²SCAN+rVV10 by our DFT code, on a shifted 2×2×2 mesh, with the ions' part from the harmonic modes at Γ. One soft mode can dominate that part in a cell.", "known_error": "These weren't themselves checked against measurements. In 356 oxide cells both constants were a median 2% above those of a method in VASP, whose static constant erred by about 25% against measured oxides. That one was 1.6 to 1.8 times too high for five of nine films with much La or Zr, and only 0.4 to 0.6 of the four highest measured constants, those of Nb₂O₅, SrTa₂O₆, LaLuO₃ and a bismuth borate.", "electronic_dielectric_constant": 3.02, "static_dielectric_constant": 8.61, "mean_born_charges_e": {"Al": 2.76, "N": -2.16, "O": -1.87, "Si": 3.15}}, "run_times": ["r²SCAN+rVV10 relaxation, perturbation theory with a field and Allen–Feldman sums in our DFT code (100 atoms): 327 s on 16 vCPUs (AMD EPYC)."]}